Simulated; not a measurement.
{"formula": "Mg2TiCo5B2", "space_group": "P4/mbm", "property": "optical response and colour of a metal", "method": {"name": "r²SCAN", "program": "dft", "known_error": "In our tests on 21 metals, its reflectance near 633 nm missed the measured one by 4 percentage points in the median, but by 19 to 28 in copper, TiN and AuAl₂, and in an earlier test by 38 in VN."}, "notes": ["The spectrum is that of independent particles, without local fields or spin–orbit coupling. The free electrons' damping isn't calculated, but taken as 0.1 eV. The transitions between bands are smeared by 0.1 eV, and their lifetimes, which would smooth peaks and dips, are left out.", "A reflectance is a flat surface's at normal incidence, and the colour is that of its mirror reflection in daylight. They and ε are means over polarisations. The film is free-standing and has that mean ε, and the sunlight is AM1.5G. The sphere is far smaller than the wavelength, and a value for a range is a mean over photon energy. The dip is the lowest clear local minimum from 390 to 750 nm, and its place is only rough.", "The lowest plasmon is taken as the first energy at which ε₁ rises through zero with an ε₂ under 2, or under 5 if that zero is sharp. The strongest peak of energy loss can lie far higher. Over 8 eV ε₁ often grazes zero, so the plasmon can be many eV wide, and another zero could have counted. Its energy hasn't been tested against measurement.", "The remaining notes are on the crystal's structure and ground state.", "r²SCAN puts the magnetic metals Cr, Fe and Co too low in energy beside many of their compounds, so one that has been made can seem unstable, most of all where that element is among its competing phases."], "structure": {"cell": {"a": 8.784, "c": 2.799}, "sites": [["Mg", "4g", 0.1774, 0.6774, 0], ["Ti", "2a", 0, 0, 0], ["Co", "2c", 0, 0.5, 0.5], ["Co", "8j", 0.0685, 0.2224, 0.5], ["B", "4g", 0.3792, 0.8792, 0]], "relaxed_in": "r²SCAN", "starting_structure": "a calculated one from the Alexandria database"}, "values": {"unscreened_plasma_energy_of_free_electrons_eV": 3.1, "least_unscreened_plasma_energy_over_polarisations_eV": 2.51, "polarisation_of_plasmon_and_onset": "along c", "lowest_plasmon_eV": 16.77, "interband_onset_eV": null, "reflectance_percent": {"450 nm": 46, "550 nm": 54, "633 nm": 52, "650 nm": 51}, "permittivity_at_633_nm": {"ε1": 6.3, "ε2": 22}, "dip_in_reflectance": {"wavelength_nm": 420, "reflectance_percent": 45}, "interband_ε2": {"0.5 eV": 50, "0.75 eV": 28, "1 eV": 26, "1.25 eV": 24, "1.5 eV": 23, "2 eV": 23, "3 eV": 14, "5 eV": 8.6}, "colour_CIELAB": {"L*": 78, "a*": -2, "b*": 6, "C*": 6}, "sunlight_absorbed_by_an_opaque_piece_percent": 46, "daylight_through_a_10_nm_film_percent": 22, "width_of_hyperbolic_range_eV": 0.0, "absorption_of_a_small_sphere_in_water_um2_per_um3": {"400 to 700 nm": 14, "700 to 1350 nm": 5.3}, "mean_interband_ε2_from_800_to_2500_nm": 28}, "ground_state": {"method": "r²SCAN", "program": "dft", "energy_above_hull_meV_per_atom": 158, "magnetic_order": "none"}, "notes_on_the_results": {"notes": ["The free electrons' plasma energy is 3.10 eV (2.5 across c and 4.0 along c). The plasmon is given for light polarised along c, where the crystal conducts best. That polarisation's ε₁ first rises through zero at 1.38 eV, but with an ε₂ of 17 that is too damped to count as a plasmon. The lowest zero that is sharp, or has little loss, is the plasmon at 16.77 eV.", "For light polarised along c, the ε₂ of the transitions between bands is already over 1 at 0.3 eV, the lowest energy that is looked at, so no onset is given. A clear window, in which it stays under 1 just above the plasmon, is looked for only where the plasmon lies under 5 eV.", "The absorption of a small sphere of it in water has no strong, clear peak between 0.5 and 5 eV, but rises to 60 μm² per μm³ by 5 eV. The sphere's plasmon needs ε₁ near −3.5 and a small ε₂.", "From 0.74 eV to 1.37 eV, ε₁ is negative for one polarisation and positive for another, and that is the widest of several such stretches. But to count as hyperbolic it has to be larger in size than ε₂ in both, and no such range is 0.05 eV wide. Within that stretch it comes nearest at 0.96 eV, where ε is 11 + 26i across c and −12 + 29i along c."]}, "run_times": {"this_property": ["r²SCAN single point with independent-particle optics (20 atoms, 288 k-points, 144-point k-mesh for the optics, 256 bands, k·p interpolation between the k-points): 6.8 min on 4 vCPUs (Intel Xeon)."]}}